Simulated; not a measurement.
{"formula": "Al5C3N", "space_group": "P6_3mc", "property": "piezoelectric response", "method": {"name": "r²SCAN, from the Berry phases and stresses of strained cells, the Born charges and the vibrations at Γ, at 0 K", "program": "dft", "known_error": "In our tests of r²SCAN on three crystals like wurtzite, d₃₃ was 2 to 20% from the measured one, and a soft crystal's coefficients, or those whose electrons' and atoms' parts largely cancel, can be much further off."}, "notes": ["The coefficients are the independent ones of one domain, in Voigt's notation, with x along a and y in the plane of a and b. e is for a held strain, and d for a free crystal.", "The remaining notes are on the crystal's structure and ground state.", "A real form can lie above another if it is made at high pressure or temperature. DFT can also misrank two forms, as r²SCAN puts rutile above anatase, and hcp Co above bcc.", "The gap in r²SCAN is typically 20 to 30% too narrow, by our tests."], "caution": "Some of these results are doubtful; see the notes after them.", "structure": {"cell": {"a": 3.289, "c": 21.682}, "sites": [["Al", "2a", 0, 0, 0], ["Al", "2a", 0, 0, 0.1883], ["Al", "2b", "1/3", "2/3", 0.0846], ["Al", "2b", "1/3", "2/3", 0.3028], ["Al", "2b", "1/3", "2/3", 0.8946], ["C", "2a", 0, 0, 0.0985], ["C", "2a", 0, 0, 0.3455], ["C", "2b", "1/3", "2/3", 0.9817], ["N", "2b", "1/3", "2/3", 0.218]], "relaxed_in": "r²SCAN", "starting_structure": "a measured one from the Crystallography Open Database"}, "values": {"largest_longitudinal_e_C_per_m2": 0.49, "largest_longitudinal_d_pC_per_N": 1.3, "largest_shear_d_pC_per_N": 1.3, "size_of_hydrostatic_d_pC_per_N": 0.7, "largest_longitudinal_g_mV_m_per_N": 10.4, "largest_thickness_coupling_k2_percent": 0.5, "largest_shear_thickness_coupling_k2_percent": 0.2, "largest_clamped_film_e31f_C_per_m2": 0.15, "largest_harvesting_figure_GPa": 0.2, "e_C_per_m2": {"e15": 0.01, "e31": 0.07, "e33": -0.49}, "d_pC_per_N": {"d15": 0.1, "d31": 0.3, "d33": -1.3}, "elastic_constants_GPa": {"C11": 354, "C12": 120, "C13": 61.4, "C33": 394, "C44": 111}}, "ground_state": {"method": "r²SCAN", "program": "dft", "energy_above_hull_meV_per_atom": 54, "magnetic_order": "none"}, "notes_on_the_results": {"notes": ["The longitudinal e is largest in size along c, at −0.49 C/m². Of that, +0.14 comes from the electrons with the atoms held, and −0.63 from the atoms' shifts, to which the vibration at 719 cm⁻¹ (47% C, 35% N and 17% Al, by kinetic energy) gives −0.32.", "A plate's most nearly longitudinal thickness vibration has a coupling k² of up to 0.5%, with the plate's normal along c. Along it, the static permittivity with the cell held is 14.4, and the stiffness against stretching is 394 GPa. A shear thickness vibration's k² is up to 0.2%, with the normal along any direction 40° from c.", "In a film that its substrate holds in the plane, the transverse coefficient e₃₁,f, which is the charge on its faces for a stretch in the plane, is up to 0.15 C/m² in size, with the film's normal along any direction 63° from c. The harvesting figure e₃₁,f²/ε is up to 0.2 GPa, with the normal along any direction 63° from c, where the film's relative permittivity is 13.9.", "In size, the largest longitudinal d is 1.3 pC/N, along c. The largest voltage coefficient g of a plate with electrodes on its faces, which is d over the free crystal's permittivity, both along its normal, is 10.4 mV m/N, along c. The largest shear coefficient of any cut is 1.3 pC/N in size, with the field along any direction 35° from c, and the shear in a plane that contains the field. The hydrostatic coefficient, which is the polarisation that an equal pressure on all sides gives, is 0.7 pC/N in size. For a field along the polar axis, in whichever sense gives the larger result, the least of the three principal strain coefficients is −0.3 pC/N. That is no further from zero than its error of 0.8 pC/N, so its sign isn't settled.", "The remaining notes are on the crystal's structure and ground state.", "Another structure of this formula, one from the Materials Project in space group P6_3/mmc, lies 8 meV per atom below the crystal."]}, "run_times": {"this_property": ["r²SCAN DFPT Γ-point phonons, permittivity and Born charges with their ground state (18 atoms, 128 k-points, 128-point k-mesh for the field's response in a reduced basis): 75 s on 16 vCPUs (AMD EPYC).", "r²SCAN single point with Berry-phase polarisation, 3 runs (18 atoms, 200 k-points): 25 to 26 s each on 4 vCPUs (AMD EPYC), summing to 76 s.", "r²SCAN single point with Berry-phase polarisation, 2 runs (18 atoms, 200 k-points): 29 to 36 s each on 16 vCPUs.", "Together these used 42 vCPU-minutes."]}}